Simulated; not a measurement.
{"series": "Core levels after a step on hydroxylated α-Al₂O₃(0001), with 15.3 bridging OH per nm²: first MCl₃ binds at O–H and loses Cl as HCl; then the grafted group loses Cl as HCl to another O–H; and in this step the grafted group loses Cl as HCl to another O–H", "what_changes": "the central atom M", "about": "These values are gathered from the members' own records, and the series may have further members that aren't given here. A pair of members is compared in the methods that have both. The methods disagree on it if two put it in opposite orders, each by more than any stated margin, and it's otherwise too close to tell if one is within that margin. Signs are counted likewise. A percentage is null where the mean size is within the margin. Agreement between methods doesn't show that they're right.", "quantities": [{"quantity": "shift from the substrate's own line, of a surface atom that the species has changed, in eV", "methods_and_checks": ["Plane-wave PAW DFT in VASP 6.6.1, as the difference of total energies with and without a core hole, corrected on a surface for the hole's periodic images. Each functional takes the same structure, which r²SCAN+rVV10 in our DFT code relaxed, mostly from a learned potential's proposal. Each element's binding energies are tied to one measured line, so the functionals' agreement on their size shows little, and it's their changes between members that test them. The runs have a frozen core, and on our test molecules r²SCAN's 2p shifts of Al, Si, P and S were on average 6 to 7% larger than all-electron PySCF's, by up to 0.6 eV, and some metals' were off by as large a share or more. A small shift whose initial- and final-state parts nearly cancel can be off by a larger one. A member with unlike atoms of an element gives the sort that its note names. Unless the quantity names an element, that atom can be of another element from one member to the next, as the one that binds comes first. Outside metals each face has its own zero, its vacuum level, so a change of binding energy between faces includes that of their potentials, and spectra wouldn't show it as it stands. Members can differ in their site and coverage, and their own records have the known errors."], "members": [{"member": "Al", "note": "2p3/2 of surface Al bonded to 6 O, and to Al of the species; its sort is unchecked against measurements", "r²SCAN": 0.12, "HSE06": 0.1, "PBEsol": 0.1}, {"member": "B", "note": "1s of surface O bonded to 2 Al, and to B of the species; its sort is unchecked against measurements", "r²SCAN": 0.96, "HSE06": 0.97, "PBEsol": 0.93}], "agreement": {"margin": 0.1, "all methods": {"on_each_member's_sign": {"agree": 1, "disagree": 0, "too_close_to_tell": 1}, "on_each_pair's_order": {"agree": 1, "disagree": 0}}, "HSE06 against r²SCAN": {"on_each_member's_sign": {"agree": 1, "disagree": 0, "too_close_to_tell": 1}, "on_each_pair's_order": {"agree": 1, "disagree": 0}, "mean_difference": -0.005, "mean_absolute_difference_as_percent_of_the_mean_size": 2.8, "mean_absolute_difference_in_changes_between_members_as_percent_of_their_mean_size": 3.6}, "PBEsol against r²SCAN": {"on_each_member's_sign": {"agree": 1, "disagree": 0, "too_close_to_tell": 1}, "on_each_pair's_order": {"agree": 1, "disagree": 0}, "mean_difference": -0.025, "mean_absolute_difference_as_percent_of_the_mean_size": 4.6, "mean_absolute_difference_in_changes_between_members_as_percent_of_their_mean_size": 1.2}}}]}